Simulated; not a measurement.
{"formula": "K3CuF6", "space_group": "P-1", "property": "band gap", "method": {"name": "HSE06, without phonons or spin–orbit coupling", "program": "dft", "known_error": "In our tests on 44 magnetic insulators of 3d metals, HSE06 missed the measured gap, mostly an edge of absorption, by 0.7 eV on average, and was usually too wide."}, "notes": ["Whether the gap is direct is judged in the zone of the magnetic cell, which is twice as large as the crystal's primitive cell and folds its bands.", "Excitations within a partly filled d shell can absorb light far below this gap.", "The remaining notes are on the crystal's structure and ground state.", "r²SCAN can choose the wrong magnetic order, or give one to a crystal that really has none."], "values": {"band_gap_eV": 4.38, "gap_type": "direct", "least_direct_gap_eV": 4.38}, "structure": {"cell": {"a": 5.935, "b": 5.992, "c": 6.156, "alpha": 62, "beta": 61.7, "gamma": 60.52}, "sites": [["K", "1a", 0, 0, 0], ["K", "2i", 0.2481, 0.2493, 0.2679], ["Cu", "1h", 0.5, 0.5, 0.5], ["F", "2i", 0.2371, 0.3308, 0.6679], ["F", "2i", 0.2436, 0.7831, 0.6449], ["F", "2i", 0.3789, 0.6893, 0.2048]], "relaxed_in": "r²SCAN", "starting_structure": "a calculated one from the Alexandria database"}, "ground_state": {"method": "r²SCAN", "program": "dft", "energy_above_hull_meV_per_atom": 0, "band_gap_eV": 2.34, "magnetic_order": "antiferromagnetic"}, "run_times": {"this_property": ["HSE06 single point with band energies (20 atoms, 24 k-points, bands at 4 k-points, spin-polarised): 69 s on 16 vCPUs (Intel Xeon)."]}}